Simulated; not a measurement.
{"formula": "Li3W(PO4)2", "space_group": "C2/m", "property": "orbital make-up of the electronic states", "method": {"name": "r²SCAN+U (U = 3 eV on W), with Löwdin's projections of the states", "program": "our DFT code", "known_error": "In our tests on eleven compounds of Cr to Ni, VASP's U, which acts on other orbitals than our DFT code's, gave the d states 1 to 9 points more of the valence edge, in one made the lowest empty state another band's, and moved the d states' centre up by up to 0.4 eV and the anion's p down by up to 0.6 in the five where those were compared, while another choice of orbitals often changes a share by 10 to 60% of itself."}, "notes": ["Our DFT code projects the states on free atoms' orbitals, made orthogonal by Löwdin's method, and our own script averages over energy, so counts and shares are approximate.", "A shell's centre is the mean energy of the middle 80% of its filled states, over all its element's atoms, and its marks are the means around their 10% and 90% points. Its count includes its share of the bonds, so a formally empty shell has one too.", "What a shell has below the lowest energy that is counted, as in the 2s bands of N, O and F, is left out, so its count can be short.", "Energies are from the valence-band top, and states are counted down to −12 eV. A shell may have gaps between its marks, so its centre is a mean and needn't be a level. Weight in a distant band can pull a mark far out, and the centre too.", "The U lowers the filled states of the shell that it acts on and raises the empty ones, so these figures depend on its size.", "The shares of the highest filled and the lowest empty state are means over any states that are degenerate with them. Those within 0.3 eV can differ, since a flatter band nearby can outweigh that state.", "The rest of the states lies in shells that aren't named, such as most elements' outer s, or in no orbital, as between the atoms. At the lowest empty state it is so large that the named shells are a poor description. Most metals' empty p shells aren't projected on, so their neighbours' counts and shares take in part of that weight.", "These states are calculated without spin–orbit coupling, which would split W 5d.", "The remaining notes are on the crystal's structure and ground state.", "The gap in r²SCAN+U may be too narrow, but a U on Mo or W can also open a gap in a crystal that is really a metal.", "The magnetic orders were compared without spin–orbit coupling, which is strong on W, and can change which is lowest.", "r²SCAN+U can choose the wrong magnetic order, or give one to a crystal that really has none."], "caution": "The crystal's structure or ground state is in some doubt; see the notes after the results.", "structure": {"cell": {"a": 8.342, "b": 5.529, "c": 6.136, "beta": 90.19}, "sites": [["Li", "2a", 0, 0, 0], ["Li", "4i", 0.3339, 0, 0.2196], ["W", "2c", 0, 0, 0.5], ["P", "4i", 0.3512, 0, 0.7376], ["O", "4i", 0.2425, 0, 0.9326], ["O", "4i", 0.2546, 0, 0.5227], ["O", "8j", 0.0332, 0.2771, 0.2589]], "relaxed_in": "r²SCAN+U (U = 3 eV on W)", "starting_structure": "a calculated one from the Alexandria database"}, "values": {"filled_shells": {"W 5d": {"electrons_per_atom": 4.0, "centre_eV": -2.51, "lower_mark_eV": -7.3, "upper_mark_eV": -0.1}, "P 3p": {"electrons_per_atom": 1.1, "centre_eV": -6.76, "lower_mark_eV": -7.8, "upper_mark_eV": -4.0}, "O 2p": {"electrons_per_atom": 5.1, "centre_eV": -4.49, "lower_mark_eV": -7.8, "upper_mark_eV": -2.3}}, "shares_within_0.3_eV_of_the_valence_band_top_percent": {"W 5d": 64, "O 2p": 33, "P 3p": 1, "the rest": 2}, "shares_within_0.3_eV_of_the_conduction_band_bottom_percent": {"W 5d": 82, "O 2p": 4, "P 3p": 2, "the rest": 12}, "shares_of_the_highest_filled_state_percent": {"W 5d": 59, "O 2p": 38, "the rest": 2}, "shares_of_the_lowest_empty_state_percent": {"W 5d": 22, "O 2p": 2, "P 3p": 1, "the rest": 75}}, "ground_state": {"method": "r²SCAN+U", "program": "our DFT code", "energy_above_hull_meV_per_atom": 31, "magnetic_order": "antiferromagnetic"}, "notes_on_the_results": {"notes": ["The remaining notes are on the crystal's structure and ground state.", "The lowest calculated mixture of competing phases rests on the fitted energy of W, with which that metal's compounds are usually off by 0.1 eV for each of its atoms, and seldom by over 0.3. Alloys and other metal-rich compounds of W are left out in r²SCAN+U, and one of them might lower the mixture."]}, "run_times": {"this_property": ["Our DFT code, r²SCAN+U single point with density of states (28 atoms, 96 k-points, 768-point k-mesh for the density of states, spin-polarised): 3.2 min on 16 vCPUs (Intel Xeon)."]}}